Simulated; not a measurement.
{"title": "Selective deposition: binding and first reactions of HfCp₂Cl₂ [dichlorobis(cyclopentadienyl)hafnium] on AlN(0001), with NH₂ on three in four of the top Al atoms and NH₃ on the rest", "notation": "A star marks what is bound to the surface. Cp is cyclopentadienyl.", "series": [{"series": "Selective deposition: HfCp₂Cl₂ [dichlorobis(cyclopentadienyl)hafnium] on each surface", "what_changes": "the surface"}, {"series": "Selective deposition: each precursor on AlN(0001), with NH₂ on three in four of the top Al atoms and NH₃ on the rest", "what_changes": "the precursor"}], "method": {"slab": "The slab was cut from the bulk crystal, with 4 bilayers, and H on three in four of the back's N atoms, which fills its bands. The lowest 2 bilayers and those H are held. The best arrangements from annealing with the learned potential PET-MAD-S were at most 0.01 eV lower in DFT. For this record DFT relaxed all but the 57 held atoms of the slab's 144 (Al₄₈N₆₀H₃₆), in a periodic cell of 10.75 by 10.75 Å at 120° (1.00 nm²) that is 32.5 Å high.", "dft": "Plane-wave PAW DFT, with a cutoff of 510 eV (around which the plane waves fade out), the Γ point alone, Gaussian smearing of 0.01 eV and a dipole correction. Each gas is one molecule in a box, at the same cutoff. Structures were converged on r²SCAN+rVV10's own forces, to 0.03 eV/Å unless a doubt says otherwise, by our optimiser, in which a learned potential only chooses the next point. Each energy is then a single point with a search for lower electronic states, magnetic ones included. The values in HSE06-D3(BJ), optB88-vdW, rev-vdW-DF2 and ωB97M-V are such single points on r²SCAN+rVV10's structures, and not those methods' own minima or saddles.", "search_for_poses": "Poses of the whole molecule were proposed by the learned potential PET-MAD-S 1.6.0 and another learned potential, from 240 starts and by brief heating. DFT relaxed 6 of the lowest. The bound state is the lowest that stayed whole, of those and of the reactions' own starts, and a lower one may exist.", "search_for_reactions": "The sorts of reaction were chosen by rule, from the molecule's groups and the face's sites. Each was searched with the potential PET-MAD (PET-MAD-S 1.6, learned from r²SCAN without spin), with D3(BJ) added, from many docked starts at a few sites of each kind and from the lowest poses, by climbing from half-made bonds and by driving them. A second search with a learned potential proposed further paths. DFT followed the likeliest paths of the likeliest sorts, going by their tops and by how firmly their products are held. A product is its own path's, where one was joined, and a lower one may lie at another site. A saddle has a negative curvature in DFT, and was followed down on both sides. No barrier was searched for between the gas, the bound state and a path's own start. A lower path, or another reaction altogether, may exist.", "warnings": "The optimiser's points go through the program's interface for dynamics, which can warn of a trajectory's energy whenever the search jumps to an unrelated structure. A real change of electronic state at a given structure shows against its single point, and is then listed as a doubt.", "states": "All of these are r²SCAN+rVV10's, unless a key names another method. An atom's number is its place in the cell, and a bonded neighbour is any atom within about 1.3 times the sum of the covalent radii, which at a saddle can be a mere contact. Energies count from the surface before the step, with any arriving gas far away. An imaginary wavenumber is from DFT's curvature along a direction that the optimiser's model gave, so its size is a lower limit. A slab's gap and edges are those of the whole thin slab at its k-points, surface states and underside included, so they aren't the material's own. Where a molecule has no bound empty level, its LUMO is a state of its box. The dipole is the whole cell's, and is positive where its positive end is on top. Lists of vibrations hold the other atoms still, and so can give a smaller imaginary one. Positions are those of the molecule and the atoms that hold it, with the vacuum along +z."}, "known_errors": ["This method's transition states missed our check against measurements: r²SCAN+rVV10 put 18 of 19, mostly of small molecules on silicon and metals, lower against the gas than experiments do, and was off by 0.38 eV on average (76% of their mean size, or 3.7 decades in a rate at 250 °C), and rev-vdW-DF2 by 0.30 eV (59%). A second check judged r²SCAN+rVV10's mean errors by pass marks that we fixed beforehand. Its measurements are mostly of small molecules, and its desorptions mostly of weakly bound ones, near 200 K. The 55 free-energy barriers to desorption from metals were 22% off, mostly too high, which passes, but is no better than guessing one value for all (rev-vdW-DF2 was 30% off, mostly too low, and misses). Without Au and Ag r²SCAN+rVV10's error is 32%, which would miss. The 31 on bare oxides and graphite were 18% off, which passes (rev-vdW-DF2 was 29% off, and misses). The 20 prefactors of desorption were 1.5 decades off, mostly too high, which only just passes, but is no better than guessing one value for all. The 16 free-energy barriers to a first reaction on metals were 26% off, mostly too low, which misses (rev-vdW-DF2 was 26% off, mostly too low, and misses). The 14 free-energy barriers to a layer's decomposition on metals were 51% off, mostly too high, which misses, and is no better than guessing one value for all (rev-vdW-DF2 was 50% off, and misses). The worst was four times too high, in a perfect layer that left its fragments no free site, and 3 more layers gave no value. The 10 chances that a precursor reacts at a collision were 4.2 decades off, too high in 8, which misses, and is no better than guessing one value for all (rev-vdW-DF2 was 4.0 decades off, too high in 8, and misses). About half of those references are our estimates from the dose that saturates a face, whereas the calculation is for its best site. The 12 chances that H₂ or CH₄ reacts at a collision with a metal were 1.6 decades off, too high in 12, which passes (rev-vdW-DF2 was 1.0 decades off, too high in 10, and passes). The 43 full layers' densities were 27% off, which misses. On metals the outcome was right for 42 of 43 molecules that react on heating, and 18 of 27 that leave whole, which misses. Another 5 of its slowest cases hadn't ended. No rate was checked for a precursor of Mo, Ru or Hf, on a native oxide, or for any precursor on a layer.", "In r²SCAN+rVV10, 39 bound states moved by 0.02 eV on average (1% of the binding), and by 0.2 eV at most. The tops of 34 fastest reactions moved by 0.11 eV (11% of the barrier): four were lower by 0.1 to 0.5 eV, and three were higher, the worst by 0.8 and 1.2 eV. Once a slower reaction's top fell by 0.5 eV, which made it the fastest. Both searches share their potentials and their rules for sites, so they can miss the same path.", "Outside the rates, energies are electronic ones, extrapolated to no smearing, with no zero-point, thermal or entropy terms and no spin–orbit coupling. They hold for this slab and coverage, and the slab's size wasn't varied for this case.", "The face is one ideal slab, without steps, defects or impurities other than any that its description names, and it carries one such molecule in each cell.", "These are calculated steps on ideal slabs, and no forecast of whether or where a film grows, even where the methods agree. A rule that we built on such steps called 22 of 50 published cases of selective deposition rightly (44%), where always saying “no selectivity” gets 25."], "doubts": ["Some of these results are doubtful; see the notes after them."], "binding": {"value": {"quantity": "adsorption energy, which is negative where it binds. With its sign turned it's the barrier to desorption, if none lies in the way of adsorption", "eV": {"r²SCAN+rVV10": -0.75, "HSE06-D3(BJ)": -0.82, "optB88-vdW": -0.87, "rev-vdW-DF2": -0.64, "ωB97M-V": -0.88}, "agreement": "The slab's 5 methods with dispersion agree on the sign, and span 0.24 eV, or 32% of r²SCAN+rVV10's value."}, "relaxed_poses_above_the_lowest_in_r²SCAN+rVV10_eV": "0.00, 0.03, 0.03, 0.04, 0.07, 0.14. These are the relaxations' own energies, before any search for a lower magnetic state.", "held_by": "no bond or hydrogen bond, going by distances", "shortest_distances_Å": {"its H to the face's N": 2.51}, "states": {"the surface alone": {"bonded_neighbours_Å": {"N139": "H141 1.01, H140 1.02, Al95 1.87", "H144": "N142 1.01"}, "bader_charges_e": {"N139": -1.53, "H144": 0.34}, "gap_eV": {"r²SCAN+rVV10": 2.88, "HSE06-D3(BJ)": 3.47}, "band_edges_from_the_vacuum_eV": {"r²SCAN+rVV10": {"highest_filled": -5.23, "lowest_empty": -2.35}, "HSE06-D3(BJ)": {"highest_filled": -5.87, "lowest_empty": -2.41}}, "dipole_e_Å": -0.86}, "the free molecule": {"bonded_neighbours_Å": {"Hf145": "Cl167 2.40, Cl166 2.40, 10 C at 2.48 to 2.53", "H163": "C158 1.08", "Cl167": "Hf145 2.40"}, "bader_charges_e": {"Hf145": 2.25, "H163": 0.05, "Cl167": -0.67}, "homo_lumo_gap_eV": {"r²SCAN+rVV10": 3.87, "HSE06-D3(BJ)": 4.66}}, "the bound molecule": {"bonded_neighbours_Å": {"N139": "H141 1.02, H140 1.02, Al95 1.87", "H144": "N142 1.01", "Hf145": "Cl166 2.40, Cl167 2.42, 10 C at 2.48 to 2.52", "H163": "C158 1.08", "Cl167": "Hf145 2.42"}, "bader_charges_e": {"N139": -1.54, "H144": 0.36, "Hf145": 2.25, "H163": 0.08, "Cl167": -0.69, "sum over the atoms from the gas": -0.02}, "gap_eV": {"r²SCAN+rVV10": 2.83, "HSE06-D3(BJ)": 3.4}, "dipole_e_Å": -1.14}}, "vibrations": {"method": "r²SCAN+rVV10, harmonic, with imaginary wavenumbers written as negative", "moving_atoms": "C10H10Cl2Hf", "zero_point_energy_less_the_reactants_eV": 0.01, "wavenumbers_per_cm": [3251, 3244, 3241, 3234, 3230, 3225, 3223, 3213, 3208, 3171, 1476, 1471, 1467, 1465, 1398, 1394, 1393, 1389, 1296, 1284, 1152, 1149, 1105, 1089, 1085, 1082, 1051, 1039, 1035, 1031, 953, 932, 929, 920, 869, 864, 862, 860, 858, 845, 833, 829, 825, 818, 629, 626, 624, 615, 332, 318, 306, 299, 288, 286, 255, 242, 164, 151, 147, 137, 123, 70, 58, 46, 39, 33, 17, 13, 12]}, "positions_Å": "Al95 7.17 6.21 15.07; N139 7.12 6.22 16.94; H140 7.21 5.24 17.22; H141 7.95 6.65 17.34; N142 4.53 10.75 16.94; H144 3.75 10.38 17.47; Hf145 4.89 8.18 21.41; C146 6.55 9.69 22.54; C147 7.27 8.63 21.95; C148 7.15 8.76 20.54; C149 6.35 9.88 20.27; C150 5.96 10.45 21.51; H151 6.42 9.86 23.60; H152 7.84 7.88 22.48; H153 7.61 8.11 19.80; H154 6.05 10.22 19.30; H155 5.30 11.29 21.64; C156 3.60 6.03 21.50; C157 3.95 6.21 20.15; C158 5.37 6.16 20.05; C159 5.88 5.90 21.35; C160 4.79 5.83 22.25; H161 2.60 6.07 21.91; H162 3.27 6.41 19.34; H163 5.95 6.26 19.15; H164 6.92 5.78 21.61; H165 4.84 5.68 23.31; Cl166 3.78 8.60 23.49; Cl167 3.25 9.25 19.98"}, "reactions": [{"sort": "exchange of its Cl with the face's N–H", "equation": "N–H* + HfCp₂Cl₂ → N–Hf(C₅H₅)₂Cl* + HCl", "outcome": "DFT joined no sound path from the reactants to the product. A further search near the proposed top found a saddle.", "doubts": ["Some of these results are doubtful; see the notes after them."], "values": [{"quantity": "barrier, from the bound molecule to the highest saddle", "eV": {"r²SCAN+rVV10": 1.89, "HSE06-D3(BJ)": 1.83, "optB88-vdW": 1.8, "rev-vdW-DF2": 1.85, "ωB97M-V": 2.08}, "agreement": "The slab's 5 methods with dispersion span 0.28 eV, or 15% of r²SCAN+rVV10's value."}, {"quantity": "energy of the highest saddle, from the reactants apart", "eV": {"r²SCAN+rVV10": 1.14, "HSE06-D3(BJ)": 1.02, "optB88-vdW": 0.92, "rev-vdW-DF2": 1.21, "ωB97M-V": 1.2}, "agreement": "The slab's 5 methods with dispersion agree on the sign, and span 0.29 eV, or 25% of r²SCAN+rVV10's value."}, {"quantity": "reaction energy with the by-product in the gas, from the reactants apart", "eV": {"r²SCAN+rVV10": 1.49, "HSE06-D3(BJ)": 1.27, "optB88-vdW": 1.3, "rev-vdW-DF2": 1.59, "ωB97M-V": 1.23}, "agreement": "The slab's 5 methods with dispersion agree on the sign, and span 0.36 eV, or 24% of r²SCAN+rVV10's value."}], "states": [{"state": "the saddle", "lengths_Å": {"Hf145–N133": 2.4, "N133–H134": 1.36, "Hf145–Cl166": 2.46, "H134–Cl166": 2.91, "H134–N119": 1.28}, "imaginary_wavenumber_per_cm": 1094, "bonded_neighbours_Å": {"N119": "H121 1.01, H120 1.02, H134 1.28, Al89 1.87", "N133": "H135 1.03, Al93 2.00, Hf145 2.40", "H134": "N119 1.28", "Hf145": "C150 2.39, C159 2.50, C158 2.50, C160 2.51, C157 2.51, C156 2.52, N133 2.40, Cl166 2.46, Cl167 2.48", "Cl166": "Hf145 2.46"}, "bader_charges_e": {"N119": -1.47, "N133": -1.68, "H134": 0.47, "Hf145": 2.31, "Cl166": -0.69}, "gap_eV": {"r²SCAN+rVV10": 1.63, "HSE06-D3(BJ)": 1.92}, "dipole_e_Å": -1.5}, {"state": "the surface after the step", "is": "a minimum", "lengths_Å": {"Hf145–N106": 2.26, "Hf145–N116": 2.35}, "bonded_neighbours_Å": {"N106": "H107 1.03, H108 1.03, Al85 1.94, Hf145 2.26", "N116": "H118 1.02, H117 1.02, Al88 1.95, Hf145 2.35", "Hf145": "N106 2.26, N116 2.35, N119 2.35, C147 2.50, C159 2.56, C160 2.56, C158 2.57, C156 2.58, C157 2.59, Cl167 2.52"}, "bader_charges_e": {"N106": -1.57, "N116": -1.52, "Hf145": 2.41}, "gap_eV": {"r²SCAN+rVV10": 1.8, "HSE06-D3(BJ)": 2.15}, "band_edges_from_the_vacuum_eV": {"r²SCAN+rVV10": {"highest_filled": -5.27, "lowest_empty": -3.47}, "HSE06-D3(BJ)": {"highest_filled": -5.7, "lowest_empty": -3.55}}, "dipole_e_Å": -1.48, "other_bonds_since_the_reactants": "N119–Hf145 formed, and Hf145–C146, Hf145–C148, Hf145–C149 and Hf145–C150 parted"}], "vibrations_at_its_top": {"method": "r²SCAN+rVV10, harmonic, with imaginary wavenumbers written as negative", "moving_atoms": "C10H18Cl2HfN3", "zero_point_energy_less_the_reactants_eV": -0.14, "wavenumbers_per_cm": [3603, 3542, 3510, 3456, 3353, 3306, 3253, 3247, 3228, 3223, 3223, 3212, 3204, 3183, 3156, 3144, 3119, 1657, 1550, 1522, 1514, 1481, 1473, 1470, 1439, 1404, 1401, 1396, 1343, 1293, 1290, 1262, 1200, 1156, 1139, 1096, 1094, 1088, 1075, 1048, 1044, 1038, 1036, 1007, 1006, 969, 938, 933, 906, 883, 865, 863, 861, 859, 850, 848, 841, 838, 833, 754, 733, 732, 714, 699, 627, 625, 620, 618, 608, 597, 551, 526, 511, 485, 420, 344, 298, 294, 290, 283, 275, 269, 255, 246, 229, 215, 203, 201, 170, 168, 161, 139, 111, 106, 95, 82, 69, 51, 46, 34, 31, -1079]}, "positions_Å": {"the saddle": "Al89 1.79 6.22 15.00; Al93 1.77 9.29 15.22; N106 -0.97 4.56 16.90; H109 -0.16 4.01 17.22; N119 1.85 6.45 16.86; H120 0.98 6.29 17.37; H121 2.60 6.01 17.39; N133 1.84 9.06 17.21; H134 1.92 7.71 17.06; H135 2.80 9.41 17.34; Hf145 1.66 8.82 19.59; C146 0.08 6.44 20.02; C147 0.66 5.19 20.16; C148 1.50 5.19 21.30; C149 1.45 6.44 21.88; C150 0.60 7.29 21.08; H151 -0.71 6.72 19.34; H152 0.49 4.33 19.51; H153 2.10 4.36 21.64; H154 2.00 6.76 22.75; H155 -0.04 8.04 21.55; C156 1.61 10.98 20.88; C157 2.02 9.97 21.79; C158 3.28 9.50 21.37; C159 3.65 10.20 20.19; C160 2.61 11.12 19.90; H161 0.68 11.52 20.93; H162 1.47 9.62 22.64; H163 3.85 8.70 21.82; H164 4.55 10.04 19.62; H165 2.60 11.84 19.10; Cl166 3.40 7.08 19.49; Cl167 -0.72 9.52 19.48", "the surface after the step": "Al89 1.75 6.20 15.06; Al93 1.80 9.29 15.08; N119 1.69 6.07 16.97; H120 1.62 7.02 17.32; H121 2.66 5.83 17.19; N133 1.91 9.22 16.90; H134 1.16 8.92 17.51; H135 2.71 9.45 17.46; Hf145 0.75 4.65 18.59; C146 -1.32 7.18 19.89; C147 0.07 6.77 19.73; C148 0.82 8.02 19.68; C149 -0.06 9.07 19.74; C150 -1.39 8.55 19.86; H151 -2.17 6.52 20.00; H152 0.46 6.12 20.52; H153 1.90 8.08 19.69; H154 0.20 10.12 19.75; H155 -2.30 9.14 19.93; C156 1.19 2.89 20.43; C157 0.51 3.93 21.07; C158 -0.80 4.00 20.54; C159 -0.93 2.99 19.57; C160 0.31 2.30 19.51; H161 2.22 2.60 20.60; H162 0.92 4.58 21.83; H163 -1.56 4.70 20.84; H164 -1.82 2.78 19.01; H165 0.52 1.42 18.92; Cl167 2.98 5.28 19.58"}, "notes_on_the_results": {"doubts": ["Its saddle is that of one stage of the reaction, and wasn't joined to the reactants and the product, so a higher one may lie on the way.", "In the surface after the step the molecule comes within 3.0 Å of its periodic image, so the values are those of a crowded layer."]}}, {"sort": "exchange of its C₅H₅ with the face's N–H", "equation": "N–H* + HfCp₂Cl₂ → N–Hf(C₅H₅)Cl₂* + CpH, with that N pulled off the face, so that the unit has no bond to the face", "reacting_bonds": {"where_the_path's_search_began": "at an NH₃ bonded to one Al, with that group's own hydrogen", "bonds_to_form": ["H130–C158", "Hf145–N129"], "bonds_to_break": ["N129–H130"], "bonds_free_to_break_or_stay": ["Hf145–C156", "Hf145–C157", "Hf145–C158", "Hf145–C159", "Hf145–C160"]}, "outcome": "Two saddles were found on the path. Another proposed path has a saddle 0.55 eV lower in r²SCAN+rVV10, but was passed over, as its product was poorer or its other stages higher or not found.", "doubts": ["Some of these results are doubtful; see the notes after them."], "values": [{"quantity": "barrier, from the bound molecule to the highest saddle", "eV": {"r²SCAN+rVV10": 3.09, "HSE06-D3(BJ)": 3.17, "optB88-vdW": 2.78, "rev-vdW-DF2": 2.84, "ωB97M-V": 3.28}, "agreement": "The slab's 5 methods with dispersion span 0.50 eV, or 16% of r²SCAN+rVV10's value."}, {"quantity": "energy of the highest saddle, from the reactants apart", "eV": {"r²SCAN+rVV10": 2.33, "HSE06-D3(BJ)": 2.35, "optB88-vdW": 1.91, "rev-vdW-DF2": 2.2, "ωB97M-V": 2.4}, "agreement": "The slab's 5 methods with dispersion agree on the sign, and span 0.49 eV, or 21% of r²SCAN+rVV10's value."}, {"quantity": "reaction energy with all the products on the surface, from the reactants apart", "eV": {"r²SCAN+rVV10": 1.52, "HSE06-D3(BJ)": 1.38, "optB88-vdW": 1.0, "rev-vdW-DF2": 1.37, "ωB97M-V": 1.44}, "agreement": "The slab's 5 methods with dispersion agree on the sign, and span 0.52 eV, or 34% of r²SCAN+rVV10's value."}, {"quantity": "reaction energy with the by-product in the gas, from the reactants apart", "eV": {"r²SCAN+rVV10": 1.94, "HSE06-D3(BJ)": 1.84, "optB88-vdW": 1.55, "rev-vdW-DF2": 1.76, "ωB97M-V": 1.91}, "agreement": "The slab's 5 methods with dispersion agree on the sign, and span 0.39 eV, or 20% of r²SCAN+rVV10's value."}, {"quantity": "desorption energy of the by-product, which includes the surface's relaxation afterwards, with no barrier searched for", "eV": {"r²SCAN+rVV10": 0.42, "HSE06-D3(BJ)": 0.46, "optB88-vdW": 0.55, "rev-vdW-DF2": 0.38, "ωB97M-V": 0.46}, "agreement": "The slab's 5 methods with dispersion agree on the sign, and span 0.17 eV, or 40% of r²SCAN+rVV10's value."}], "notes": ["Where two minima follow each other on the path, the saddle between them wasn't located. They can differ in conformation or in bonding."], "states": [{"state": "saddle 2", "is": "a saddle", "energy_eV": 2.33, "lengths_Å": {"H130–C158": 1.25, "Hf145–N129": 2.11, "N129–H130": 1.58, "Hf145–C156": 2.79, "Hf145–C157": 3.31, "Hf145–C158": 3.85, "Hf145–C159": 3.9, "Hf145–C160": 3.25}, "angles_deg": {"N129–H130–C158": 159, "Hf145–C158–H130": 43, "H130–N129–Hf145": 111, "C156–Hf145–N129": 81, "C157–Hf145–N129": 64, "C158–Hf145–N129": 45, "C159–Hf145–N129": 52, "C160–Hf145–N129": 71}, "imaginary_wavenumber_per_cm": 662, "bonded_neighbours_Å": {"N129": "H131 1.02, H132 1.02, Hf145 2.11", "H130": "C158 1.25", "Hf145": "N129 2.11, Cl167 2.40, Cl166 2.41, C148 2.46, C149 2.48, C147 2.49, C150 2.51, C146 2.51, C156 2.79", "C156": "H161 1.08, C157 1.38, C160 1.45, Hf145 2.79", "C157": "H162 1.08, C156 1.38, C158 1.44", "C158": "H163 1.08, H130 1.25, C157 1.44, C159 1.46", "C159": "H164 1.08, C160 1.36, C158 1.46", "C160": "H165 1.08, C159 1.36, C156 1.45"}, "bader_charges_e": {"N129": -1.29, "H130": 0.29, "Hf145": 2.35, "C156": -0.18, "C157": -0.05, "C158": -0.15, "C159": -0.04, "C160": -0.07}, "gap_eV": {"r²SCAN+rVV10": 2.51, "HSE06-D3(BJ)": 3.07}, "dipole_e_Å": -1.32, "other_bonds_since_the_reactants": "Al92–N129 parted"}, {"state": "the path's end", "is": "a minimum", "energy_eV": 1.52, "lengths_Å": {"H130–C158": 1.1, "Hf145–N129": 1.99, "N129–H130": 3.9, "Hf145–C156": 6.04, "Hf145–C157": 5.27, "Hf145–C158": 4.75, "Hf145–C159": 5.42, "Hf145–C160": 6.12}, "bonded_neighbours_Å": {"N129": "H132 1.02, H131 1.03, Hf145 1.99", "H130": "C158 1.10", "Hf145": "N129 1.99, Cl167 2.36, Cl166 2.37, C147 2.47, C146 2.48, C148 2.49, C150 2.49, C149 2.50", "C156": "H161 1.08, C157 1.35, C160 1.46", "C157": "H162 1.08, C156 1.35, C158 1.49", "C158": "H130 1.10, H163 1.10, C157 1.49, C159 1.50", "C159": "H164 1.08, C160 1.35, C158 1.50", "C160": "H165 1.08, C159 1.35, C156 1.46"}, "bader_charges_e": {"N129": -1.39, "H130": 0.03, "Hf145": 2.34, "C156": -0.03, "C157": -0.05, "C158": 0.01, "C159": -0.05, "C160": -0.04}, "gap_eV": {"r²SCAN+rVV10": 2.28, "HSE06-D3(BJ)": 2.79}, "dipole_e_Å": -1.19, "other_bonds_since_the_reactants": "Al92–N129 parted"}, {"state": "the surface after the step", "is": "a minimum", "lengths_Å": {"Hf145–N129": 1.99}, "bonded_neighbours_Å": {"N129": "H132 1.02, H131 1.03, Hf145 1.99", "Hf145": "N129 1.99, Cl166 2.37, Cl167 2.37, C147 2.47, C148 2.48, C146 2.48, C150 2.50, C149 2.50"}, "bader_charges_e": {"N129": -1.4, "Hf145": 2.34}, "gap_eV": {"r²SCAN+rVV10": 2.23, "HSE06-D3(BJ)": 2.79}, "band_edges_from_the_vacuum_eV": {"r²SCAN+rVV10": {"highest_filled": -5.09, "lowest_empty": -2.87}, "HSE06-D3(BJ)": {"highest_filled": -5.72, "lowest_empty": -2.92}}, "dipole_e_Å": -1.14, "other_bonds_since_the_reactants": "Al92–N129 parted"}], "notes_on_the_results": {"doubts": ["Its product is a neutral HfC₅H₇NCl₂ with no bond to the face, which could desorb. That wasn't calculated, so its rate isn't that of anything's staying, and leaves out any escape before that product falls back.", "The path's start lies 0.97 eV above the reactants apart. No path up to it was converged, so a higher saddle may lie there."]}}], "rates": {"about": "Rates are by transition-state theory, from each named method's energies on r²SCAN+rVV10's structures, with a value for each temperature. The spread is the range of the methods' logarithms. rev-vdW-DF2 and optB88-vdW are close kin, so their agreement shows little. Gases are ideal, with their translation, rigid rotation, symmetry number and spin. Calculated vibrations are r²SCAN+rVV10's harmonic ones, of the whole molecule and of the surface's light atoms that it engages. A small imaginary one counts as real, and any under 50 cm⁻¹ is raised to that. Estimated vibrations come from a rule of ours, which turns a gas's rigid motions into soft vibrations and is fitted to calculated ones, so their prefactors are only typical ones. On 919 calculated states, most of them outside that fit, it misses the free energy's thermal part by 12% on average (about 13-fold in a rate at 280 °C), and by far more with bulky ligands, so it's shifted to match a like calculated state where there is one. Every site is taken to cover 0.2 nm², to match the calculated one, to ignore its neighbours and to trap each molecule that strikes it while it's empty. Desorption follows from that by detailed balance. “At once” marks a constant over kT/h, about 10¹³ s⁻¹, where this theory fails and no spread is given. A reaction's rate is how fast an unreacted site is converted for good, if that were its only reaction. A product can fall back until its by-product leaves, or until a further step uses it up, which is assumed to take a second. Only the time that a site spends unreacted is counted, so a rate can exceed that step's. The rate includes the wait for a molecule, so it can't exceed the collisions, and methods that all reach that limit may still differ on the barrier. Tunnelling, other conformers and a weakly bound molecule's free gliding are left out, so the spread isn't the whole error. These are single steps on an ideal face, and not rates of growth.", "celsius": [150, 250, 350, 450], "gas_pressure_Pa": 10, "log10_collisions_with_a_site_per_second": [4.1, 4.1, 4.0, 4.0], "the_whole_molecule": {"vibrations": "calculated", "entropy_of_adsorption_J_per_mol_K_at_250_C_and_1_bar": -185, "desorption": {"log10_prefactor_per_second_at_250_C": 17.5, "arrhenius_activation_energy_eV_at_250_C": {"r²SCAN+rVV10": 0.64, "rev-vdW-DF2": 0.53, "optB88-vdW": 0.76, "HSE06-D3(BJ)": 0.71, "ωB97M-V": 0.77}, "log10_rate_constant_per_second": {"r²SCAN+rVV10": [9.9, 11.3, 12.3, 13.0], "rev-vdW-DF2": [11.2, 12.4, "at once", "at once"], "optB88-vdW": [8.4, 10.2, 11.3, 12.2], "HSE06-D3(BJ)": [9.0, 10.7, 11.8, 12.5], "ωB97M-V": [8.4, 10.1, 11.3, 12.1], "spread": [2.8, 2.3, null, null]}}, "log10_share_of_sites_taken_if_it_did_not_react": {"r²SCAN+rVV10": [-5.7, -7.3, -8.3, -9.0], "rev-vdW-DF2": [-7.1, -8.3, -9.2, -9.8], "optB88-vdW": [-4.3, -6.1, -7.3, -8.2], "HSE06-D3(BJ)": [-4.9, -6.6, -7.7, -8.5], "ωB97M-V": [-4.3, -6.1, -7.3, -8.1], "spread": [2.8, 2.2, 1.9, 1.7]}}, "reactions": [{"equation": "N–H* + HfCp₂Cl₂ → N–Hf(C₅H₅)₂Cl* + HCl", "vibrations": "calculated", "over_its_transition_state_from_the_bound_molecule": {"log10_prefactor_per_second_at_250_C": 12.4, "arrhenius_activation_energy_eV_at_250_C": {"r²SCAN+rVV10": 1.74, "rev-vdW-DF2": 1.71, "optB88-vdW": 1.65, "HSE06-D3(BJ)": 1.69, "ωB97M-V": 1.93}, "log10_rate_constant_per_second": {"r²SCAN+rVV10": [-8.4, -4.4, -1.7, 0.2], "rev-vdW-DF2": [-8.0, -4.1, -1.4, 0.5], "optB88-vdW": [-7.3, -3.5, -1.0, 0.9], "HSE06-D3(BJ)": [-7.7, -3.9, -1.3, 0.6], "ωB97M-V": [-10.6, -6.2, -3.2, -1.1], "spread": [3.3, 2.7, 2.2, 2.0]}}, "log10_chance_that_a_colliding_molecule_reacts_before_it_leaves": {"r²SCAN+rVV10": [-19.7, -16.6, -14.5, -13.1], "rev-vdW-DF2": [-20.9, -17.5, -15.3, -13.7], "optB88-vdW": [-17.4, -14.7, -12.9, -11.7], "HSE06-D3(BJ)": [-17.2, -14.8, -13.2, -12.0], "ωB97M-V": [-19.0, -16.4, -14.6, -13.2], "spread": [3.7, 2.8, 2.4, 2.0]}, "log10_rate_per_site_per_second_if_it_were_the_only_reaction": {"r²SCAN+rVV10": [-15.6, -12.5, -10.5, -9.1], "rev-vdW-DF2": [-16.7, -13.4, -11.2, -9.7], "optB88-vdW": [-13.3, -10.6, -8.9, -7.7], "HSE06-D3(BJ)": [-13.1, -10.7, -9.1, -8.0], "ωB97M-V": [-14.9, -12.3, -10.5, -9.2], "spread": [3.6, 2.8, 2.3, 2.0]}}, {"equation": "N–H* + HfCp₂Cl₂ → N–Hf(C₅H₅)Cl₂* + CpH, with that N pulled off the face, so that the unit has no bond to the face", "vibrations": "calculated and estimated", "over_its_transition_state_from_the_bound_molecule": {"log10_prefactor_per_second_at_250_C": 12.4, "log10_rate_constant_per_second": {"r²SCAN+rVV10": [-22.6, -16.0, -11.4, -8.1], "rev-vdW-DF2": [-19.7, -13.6, -9.4, -6.4], "optB88-vdW": [-19.0, -13.0, -8.9, -6.0], "HSE06-D3(BJ)": [-23.6, -16.7, -12.1, -8.7], "ωB97M-V": [-24.9, -17.8, -12.9, -9.4], "spread": [5.9, 4.8, 4.0, 3.4]}}, "log10_rate_per_site_per_second_if_it_were_the_only_reaction": {"r²SCAN+rVV10": [-28.4, -23.2, -19.7, -17.1], "rev-vdW-DF2": [-26.8, -21.9, -18.6, -16.2], "optB88-vdW": [-23.3, -19.1, -16.2, -14.1], "HSE06-D3(BJ)": [-28.6, -23.4, -19.8, -17.2], "ωB97M-V": [-29.2, -23.9, -20.2, -17.6], "spread": [5.9, 4.8, 4.0, 3.5]}}]}, "notes_on_the_results": {"doubts": ["The slab is undoped, so the field of the crystal's spontaneous polarisation isn't screened by carriers. Its lowest empty level lies at its back, which narrows its gap and can take an adsorbate's electron."]}, "run_times": ["placing of the adsorbate's starts, by geometry alone: 8 s on 4 vCPUs (Intel Xeon).", "relaxations with a learned potential, and not DFT, 2 runs (167 atoms): 3 to 63 s each on one shared H100.", "anneals by molecular dynamics, and relaxations with a learned potential, and not DFT, 5 runs (156 to 167 atoms): 36 to 62 s each on one shared H100.", "search for poses with the learned potential PET-MAD-S 1.6.0 and D3 (167 atoms): 1,828 s on 16 vCPUs (Intel Xeon).", "r²SCAN+rVV10 relaxation, with the learned potential PET-MAD choosing the steps, 18 runs (144 to 167 atoms): 23 to 320 s each on 16 vCPUs (AMD EPYC, Intel Xeon).", "r²SCAN+rVV10 single point, with a search for lower electronic states, 29 runs (144 to 167 atoms): 36 to 333 s each on 16 vCPUs (AMD EPYC, Intel Xeon).", "r²SCAN+rVV10 relaxation of a molecule in the DFT code, with the learned potential PET-MAD choosing the steps (23 atoms): 28 s on 16 vCPUs (AMD EPYC).", "r²SCAN+rVV10 single point of a molecule in the DFT code, with a search for lower electronic states (23 atoms): 35 s on 16 vCPUs (AMD EPYC).", "search for the step's paths with the learned potential PET-MAD and D3(BJ), 2 runs (167 atoms): 5,128 to 12,392 s each on 32 vCPUs (AMD EPYC, Intel Xeon).", "first guesses at the step's saddles with the learned potential PET-MAD and D3(BJ), 2 runs (167 atoms): 628 to 693 s each on 16 vCPUs (Intel Xeon).", "searches for saddles and their ends with a learned potential, and not DFT, 6 runs (167 atoms): 48 to 598 s each on one shared H100.", "turning groups about their bonds, with no energies, 2 runs: 3 to 4 s each on 4 vCPUs (AMD EPYC).", "checks of the proposed structures with the learned potential PET-MAD and D3(BJ), 2 runs (167 atoms): 283 to 586 s each on 8 vCPUs (Intel Xeon).", "r²SCAN+rVV10 search for saddles and their ends in the DFT code, with the learned potential PET-MAD choosing the steps, 4 runs (167 atoms): 888 to 1,846 s each on 32 vCPUs (AMD EPYC, Intel Xeon).", "r²SCAN+rVV10 relaxation of a molecule in the DFT code, with the learned potential PET-MAD choosing the steps, 4 runs (2 to 11 atoms): 16 to 119 s each on 8 vCPUs (AMD EPYC, Intel Xeon).", "r²SCAN+rVV10 single point of a molecule in the DFT code, with a search for lower electronic states, 4 runs (2 to 11 atoms): 20 to 184 s each on 8 vCPUs (AMD EPYC, Intel Xeon).", "rev-vdW-DF2 single point, with a search for lower electronic states, 5 runs (144 to 167 atoms): 28 to 181 s each on 16 vCPUs (AMD EPYC, Intel Xeon).", "optB88-vdW single point, with a search for lower electronic states, 5 runs (144 to 167 atoms): 27 to 70 s each on 16 vCPUs (AMD EPYC, Intel Xeon).", "HSE06-D3(BJ) single point, with a search for lower electronic states, 4 runs (165 to 167 atoms): 152 to 203 s each on 16 vCPUs (AMD EPYC, Intel Xeon).", "ωB97M-V single point, with a search for lower electronic states, 4 runs (165 to 167 atoms): 351 to 1,589 s each on 16 vCPUs (AMD EPYC, Intel Xeon).", "rev-vdW-DF2 single point of a molecule in the DFT code, with a search for lower electronic states (23 atoms): 33 s on 16 vCPUs (AMD EPYC).", "optB88-vdW single point of a molecule in the DFT code, with a search for lower electronic states (23 atoms): 31 s on 16 vCPUs (AMD EPYC).", "HSE06-D3(BJ) single point of a molecule in the DFT code, with a search for lower electronic states (23 atoms): 13 s on one H200.", "ωB97M-V single point of a molecule in the DFT code, with a search for lower electronic states (23 atoms): 20 s on one H200.", "rev-vdW-DF2 single point of a molecule in the DFT code, with a search for lower electronic states, 4 runs (2 to 11 atoms): 15 to 90 s each on 8 vCPUs (AMD EPYC, Intel Xeon).", "optB88-vdW single point of a molecule in the DFT code, with a search for lower electronic states, 4 runs (2 to 11 atoms): 15 to 97 s each on 8 vCPUs (AMD EPYC, Intel Xeon).", "HSE06-D3(BJ) single point of a molecule in the DFT code, with a search for lower electronic states, 4 runs (2 to 11 atoms): 18 to 118 s each on 8 vCPUs (AMD EPYC, Intel Xeon).", "ωB97M-V single point of a molecule in the DFT code, with a search for lower electronic states, 3 runs (2 to 11 atoms): 42 to 76 s each on 8 vCPUs (AMD EPYC, Intel Xeon).", "HSE06-D3(BJ) single point, with a search for lower electronic states (144 atoms): 23 s on one H200.", "ωB97M-V single point, with a search for lower electronic states (144 atoms): 23 s on one H200.", "rev-vdW-DF2 single points on 5 structures in the DFT code, with a search for lower electronic states, 2 runs (167 atoms): 198 to 694 s each on 16 vCPUs (AMD EPYC, Intel Xeon).", "optB88-vdW single points on 5 structures in the DFT code, with a search for lower electronic states, 2 runs (167 atoms): 229 to 626 s each on 16 vCPUs (AMD EPYC, Intel Xeon).", "HSE06-D3(BJ) single points on 5 structures in the DFT code, with a search for lower electronic states, 2 runs (167 atoms): 644 to 2,207 s each on 16 vCPUs (AMD EPYC, Intel Xeon).", "ωB97M-V single points on 5 structures in the DFT code, with a search for lower electronic states, 2 runs (167 atoms): 6,256 to 6,717 s each on 16 vCPUs (Intel Xeon).", "r²SCAN+rVV10 search for saddles and their ends in the DFT code, with the learned potential PET-MAD choosing the steps, 4 runs (167 atoms): 876 to 3,153 s each on 16 vCPUs (AMD EPYC).", "search for the lowest product with the learned potential PET-MAD and D3(BJ) (167 atoms): 1,442 s on 16 vCPUs (AMD EPYC).", "r²SCAN+rVV10 search near a path's top in the DFT code, with the learned potential PET-MAD choosing the steps (167 atoms): 636 s on 16 vCPUs (Intel Xeon).", "rev-vdW-DF2 single points on 4 structures in the DFT code, with a search for lower electronic states (167 atoms): 501 s on 16 vCPUs (AMD EPYC).", "optB88-vdW single points on 4 structures in the DFT code, with a search for lower electronic states (167 atoms): 768 s on 16 vCPUs (Intel Xeon).", "HSE06-D3(BJ) single points on 4 structures in the DFT code, with a search for lower electronic states (167 atoms): 1,627 s on 16 vCPUs (Intel Xeon).", "r²SCAN+rVV10 force constants by finite differences in the DFT code, 17 runs (23 to 167 atoms): 224 to 1,602 s each on 16 vCPUs (AMD EPYC, Intel Xeon).", "r²SCAN+rVV10 force constants by finite differences in the DFT code (2 atoms): 177 s on 8 vCPUs (Intel Xeon)."]}